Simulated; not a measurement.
{"reaction": "SiCl3(OPh) → SiCl3 + OPh", "what": "Loss of OPh from trichloro(phenoxy)silane as a radical, in the gas", "ligands": {"OPh": "phenoxo"}, "about": "Each species is calculated as one uncharged molecule in vacuum, in its lowest form found, whatever its form in a real solid, liquid or vapour. Molecules are chosen to fill series, and some have never been made.", "series": ["Loss of OPh from MCl3(OPh) as a radical, in the gas", "Loss of X from SiCl3X as a radical, in the gas", "Loss of OPh from Si(OPh)Z3 as a radical, in the gas"], "method": {"program": "The DFT code, in Gaussian basis sets, with all electrons and scalar relativity (X2C).", "structures": "Shapes, conformers and spins were searched with the learned potential OrbMol-v2. The lowest few of each spin were then relaxed in PBE0-D3(BJ), which also gave the harmonic vibrations. That used x2c-TZVPPall on C and H, and the energies' basis on other atoms.", "energies": "Single points on those structures, each with a search for lower electronic states, in x2c-TZVPPall (quadruple zeta from K on) with added diffuse functions, and with no counterpoise correction. Open shells are unrestricted, and so is a singlet where that lowers it. Each species has the spin that is lowest in ωB97M-V, which is the main method. ωB97M(2) is a double hybrid.", "CCSD(T)": "On restricted Hartree–Fock orbitals, in x2c-TZVPPall, plus MP2's change on going to x2c-QZVPPall with added diffuse functions. Hf to Hg instead have cc-pwCVTZ-PP and cc-pwCVQZ-PP, with core potentials. The valence is correlated, with any shells just under it, and the rest is frozen. It isn't extrapolated to a complete basis.", "thermal_terms": "An ideal gas at 1 bar, of rigid rotors with PBE0-D3(BJ)'s unscaled harmonic vibrations. The entropy of modes under about 100 cm⁻¹ is damped by Grimme's formula. Only one conformer counts, so entropies and free energies of floppy molecules are rough. All the methods share these terms, and the spin–orbit shift.", "charges_and_bond_orders": "Intrinsic charges and spin populations come from the DFT code's own form of intrinsic atomic orbitals, and bond orders are Wiberg–Mayer indices in similar orbitals.", "spin_orbit_coupling": "Only degenerate radicals' first-order lowering is counted, from their PBE0 orbitals, or for a free atom from the DFT code's built-in PBE atom."}, "check_against_measurements": "This reaction counts as unchecked, as the check had too few cases like it. On 36 measured main-group bond enthalpies (nearly all to H, halogens or alkyls, and none of them to Ga or In), ωB97M-V is off by a mean of 10 kJ/mol (3.1%), and passes the marks that were set beforehand.", "check_of_the_search": "Of 139 random reactions that were searched again, with 2.5 times the effort and other random starts, 0 of 263 species and 2 of 32 saddles came out over 4 kJ/mol lower. The largest fall in a barrier was 41 kJ/mol (13%). The reaction enthalpies moved by a mean of 0.1 kJ/mol (0.04%). That leaves out 1 whose repeat hadn't ended.", "products_less_reactants": {"enthalpy_at_298_K_kJ_per_mol": {"ωB97M-V": 414.5, "PBE0-D3(BJ)": 385.7, "r²SCAN-D4": 376.3, "ωB97M(2)": 418.0, "CCSD(T)": 415.5}, "agreement": "The 5 values agree on its sign. They span 42 kJ/mol, or 10% of ωB97M-V's.", "its_parts_kJ_per_mol": {"ωB97M-V electronic energy": 425.9, "spin–orbit shift": 0.0, "PBE0-D3(BJ) zero-point energy": -12.2, "heating to 298 K": 0.7}, "PBE0-D3(BJ)_entropy_at_298_K_J_per_mol_K": 188, "ωB97M-V_Gibbs_energy_at_1_bar_kJ_per_mol": {"298 K": 359, "500 K": 318, "700 K": 277}, "D3(BJ)_dispersion's_part_of_PBE0's_value_kJ_per_mol": 15.2}, "the_broken_bond_in_PBE0-D3(BJ)": {"ligand": "OPh", "distances_Å": {"Si–O": 1.618}, "bond_order": 0.77, "relaxed_force_constant_N_per_m": 488, "ligand's_intrinsic_charge_e": -0.44, "ligand's_Bader_charge_e": -0.8, "electronic_energy_to_part_the_unrelaxed_fragments_kJ_per_mol": 433, "their_relaxation_afterwards_kJ_per_mol": {"the rest": -1, "the ligand": -36}}, "ceilings_on_the_rate": {"method": "A rough ceiling, as no path was searched: the equilibrium constant, times the rate at which the two products would rejoin if every collision of hard spheres 5 Å across did so, and at most kT/h. A barrier to rejoining, a change of spin or the need to line up makes the real rate lower, perhaps by powers of ten. It's the forward rate alone, in the high-pressure limit, so a small molecule at a reactor's pressure can be far slower, and a surface far faster. The rates aren't checked against measurements, and an error of 10 kJ/mol changes one 8-fold at 300 °C. The methods share their entropies, whose error can be tenfold too, and isn't in the spread.", "200 °C": {"log10_of_the_rate_per_s": {"ωB97M-V": -26.0, "PBE0-D3(BJ)": -22.8, "r²SCAN-D4": -21.8, "ωB97M(2)": -26.4, "CCSD(T)": -26.1}, "spread_across_methods_in_powers_of_ten": 4.6, "in_ωB97M-V": {"set_by": "the products' parting", "ΔH_kJ_per_mol": 413, "log10_of_the_prefactor_of_exp(−ΔH/RT)_per_s": 19.6}}, "300 °C": {"log10_of_the_rate_per_s": {"ωB97M-V": -18.0, "PBE0-D3(BJ)": -15.3, "r²SCAN-D4": -14.5, "ωB97M(2)": -18.3, "CCSD(T)": -18.0}, "spread_across_methods_in_powers_of_ten": 3.8, "in_ωB97M-V": {"set_by": "the products' parting", "ΔH_kJ_per_mol": 412, "log10_of_the_prefactor_of_exp(−ΔH/RT)_per_s": 19.6}}, "400 °C": {"log10_of_the_rate_per_s": {"ωB97M-V": -12.3, "PBE0-D3(BJ)": -10.1, "r²SCAN-D4": -9.4, "ωB97M(2)": -12.6, "CCSD(T)": -12.4}, "spread_across_methods_in_powers_of_ten": 3.2, "in_ωB97M-V": {"set_by": "the products' parting", "ΔH_kJ_per_mol": 411, "log10_of_the_prefactor_of_exp(−ΔH/RT)_per_s": 19.6}}}, "species": [{"species": "SiCl3(OPh)", "name": "trichloro(phenoxy)silane", "formula": "C6H5Cl3OSi", "spin": "singlet", "starts_relaxed": {"by the learned potential": 24, "by DFT, until clearly higher": 3}, "in_PBE0-D3(BJ)": {"bonds_to_the_centre": [{"ligand": "Cl", "count": 1, "distances_Å": {"Si–Cl": 2.017}, "bond_order": 0.92, "relaxed_force_constant_N_per_m": 316, "ligand's_intrinsic_charge_e": -0.28}, {"ligand": "Cl", "count": 2, "distances_Å": {"Si–Cl": 2.028}, "bond_order": 0.9, "relaxed_force_constant_N_per_m": 298, "ligand's_intrinsic_charge_e": -0.3}, {"ligand": "OPh", "count": 1, "distances_Å": {"Si–O": 1.618}, "bond_order": 0.77, "relaxed_force_constant_N_per_m": 488, "ligand's_intrinsic_charge_e": -0.44}], "angles_degrees": {"Cl–Si–Cl": [108, 110], "Cl–Si–O": [106, 111]}, "centre's_charge_e": {"intrinsic": 1.32, "Bader": 3.06}, "dipole_moment_D": 1.6, "highest_filled_level_eV": -7.3, "orbital_gap_eV": 6.7, "zero_point_energy_kJ_per_mol": 266.6, "entropy_at_298_K_J_per_mol_K": 442, "strongest_harmonic_infrared_bands_[cm⁻¹,km/mol]": [[611, 173], [635, 197], [989, 229], [1274, 352], [1536, 128]], "atoms_Å": "Si 0.000 0.000 0.000; Cl 1.890 -0.702 0.051; Cl -0.212 1.325 -1.520; Cl -0.436 0.952 1.736; C -2.909 -1.157 -1.579; C -4.291 -1.172 -1.688; C -5.084 -1.302 -0.558; C -4.489 -1.422 0.689; C -3.108 -1.408 0.813; C -2.331 -1.271 -0.325; O -0.957 -1.287 -0.213; H -2.276 -1.059 -2.450; H -4.748 -1.082 -2.666; H -6.162 -1.312 -0.649; H -5.101 -1.528 1.576; H -2.628 -1.503 1.778"}}, {"species": "SiCl3", "name": "silicon trichloride", "formula": "Cl3Si", "spin": "doublet", "⟨S²⟩_in_ωB97M-V": 0.752, "starts_relaxed": {"by the learned potential": 16, "by DFT, until clearly higher": 3}, "in_PBE0-D3(BJ)": {"bonds_to_the_centre": [{"ligand": "Cl", "count": 3, "distances_Å": {"Si–Cl": 2.043}, "bond_order": 0.97, "relaxed_force_constant_N_per_m": 277, "ligand's_intrinsic_charge_e": -0.28}], "angles_degrees": {"Cl–Si–Cl": [109]}, "centre's_charge_e": {"intrinsic": 0.83, "Bader": 2.2}, "centre's_intrinsic_spin_population": 0.73, "dipole_moment_D": 0.56, "highest_filled_level_eV": -7.11, "orbital_gap_eV": 3.62, "zero_point_energy_kJ_per_mol": 13.2, "entropy_at_298_K_J_per_mol_K": 320, "strongest_harmonic_infrared_bands_[cm⁻¹,km/mol]": [[162, 2], [237, 5], [470, 19], [586, 336]], "atoms_Å": "Si 0.000 0.000 0.000; Cl 1.492 -1.090 -0.872; Cl 0.584 1.951 0.158; Cl -0.384 -0.747 1.862"}}, {"species": "OPh", "name": "phenoxyl radical", "formula": "C6H5O", "smiles": "[O]c1ccccc1", "spin": "doublet", "⟨S²⟩_in_ωB97M-V": 0.799}], "run_times": ["search over shapes, conformers and spins, with the learned potential OrbMol-v2, 3 runs (4 to 16 atoms): 11 to 63 s each on 4 vCPUs (AMD EPYC).", "PBE0-D3(BJ) relaxations and vibrations, in the DFT code (16 atoms): 272 s on 8 vCPUs (AMD EPYC).", "single points in four functionals, with PBE0's charges and bond orders, in the DFT code (16 atoms): 123 s on 8 vCPUs (AMD EPYC).", "PBE0-D3(BJ) relaxations and vibrations, in the DFT code, 2 runs (4 to 12 atoms): 69 to 124 s each on 4 vCPUs (AMD EPYC).", "single points in four functionals, with PBE0's charges and bond orders, in the DFT code, 2 runs (4 to 12 atoms): 15 to 112 s each on 4 vCPUs (AMD EPYC).", "CCSD(T) in a triple-zeta basis, and MP2 in a quadruple-zeta one, in the DFT code (16 atoms): 363 s on 32 vCPUs (AMD EPYC).", "CCSD(T) in a triple-zeta basis, and MP2 in a quadruple-zeta one, in the DFT code (4 atoms): 19 s on 8 vCPUs (AMD EPYC).", "CCSD(T) in a triple-zeta basis, and MP2 in a quadruple-zeta one, in the DFT code (12 atoms): 214 s on 16 vCPUs (AMD EPYC).", "PBE0-D3(BJ) single points of the two unrelaxed fragments, in the DFT code (12 atoms): 11 s on 4 vCPUs (AMD EPYC)."]}